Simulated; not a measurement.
{"formula": "HfZn", "space_group": "Cmcm", "property": "electric field gradients and quadrupole couplings", "method": {"name": "r²SCAN", "program": "dft", "known_error": "In our tests on 74 crystals, 83 quadrupole couplings of various elements lay typically 10% from the measured ones, and within 25% four times in five, though small ones can be far off."}, "notes": ["The gradients are for atoms at rest. Vzz is the tensor's principal value of largest size. A coupling is the size of eQVzz/h, for the isotope's tabulated quadrupole moment Q (Stone, IAEA, INDC(NDS)-0833, 2021).", "Spin–orbit coupling is left out, which can move the gradients at and beside Hf. In our tests it moved some heavy elements' by next to nothing, and Bi's in Bi₂Se₃ by over half."], "caution": "Some of these results are doubtful; see the notes after them.", "values": {"sites": {"Hf": {"Vzz_1e21_V_per_m2": -19.7, "asymmetry": 0.05, "isotope": "177Hf", "quadrupole_coupling_size_MHz": 1602, "highest_NQR_line_MHz": 343}, "Zn": {"Vzz_1e21_V_per_m2": 6.73, "asymmetry": 0.03, "Vzz_axis": "along a", "isotope": "67Zn", "quadrupole_coupling_size_MHz": 19.9, "highest_NQR_line_MHz": 5.96}}}, "structure": {"cell": {"a": 3.295, "b": 10.712, "c": 4.105}, "sites": [["Hf", "4c", 0, 0.1645, 0.25], ["Zn", "4c", 0, 0.4318, 0.25]], "relaxed_in": "r²SCAN", "starting_structure": "a calculated one from the Alexandria database"}, "ground_state": {"method": "r²SCAN", "program": "dft", "energy_above_hull_meV_per_atom": 26, "magnetic_order": "none"}, "notes_on_the_results": {"notes": ["At Hf, a coarser mesh of k-points may change the gradient by up to a quarter, or by 0.04 × 10²¹ V/m² where it is small.", "The remaining notes are on the crystal's structure and ground state.", "Another structure of this formula, one from the Materials Project in space group Pm-3m, lies 15 meV per atom below the crystal."]}, "run_times": {"this_property": ["r²SCAN single point with electric field gradients, 2 runs (4 atoms): 14 s (5,760 k-points) and 22 s (14,592 k-points) on 16 vCPUs (AMD EPYC)."]}}